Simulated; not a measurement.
{"formula": "LaHfNi2", "space_group": "P4/mmm", "property": "orbital make-up of the electronic states", "method": {"name": "r²SCAN, with Löwdin's projections of the states", "program": "our DFT code", "known_error": "In our tests on 61 crystals, our DFT code and VASP agreed within 0.05 eV on a centre and 1 point on a share nine times in ten, but another choice of orbitals often changes a share by 10 to 60% of itself, and typically moves a centre by 0.1 eV, or by 0.3 for an early metal's d and 0.7 for a metal's p."}, "notes": ["Our DFT code projects the states on free atoms' orbitals, made orthogonal by Löwdin's method, and our own script averages over energy, so counts and shares are approximate.", "A shell's centre is the mean energy of the middle 80% of its filled states, over all its element's atoms, and its marks are the means around their 10% and 90% points. Its count includes its share of the bonds, so a formally empty shell has one too.", "Energies are from the Fermi level, and states are counted down to −12 eV, or −17 for La 5d and Hf 5d. A shell may have gaps between its marks, so its centre is a mean and needn't be a level. Weight in a distant band can pull a mark far out, and the centre too.", "Densities of states are of both spins, and are converged to about 5%, except beside narrow peaks and in dips. Those at the Fermi level are averaged over about 0.1 eV, so beside a steep edge they take in its tail.", "The rest of the states lies in shells that aren't named, such as most elements' outer s, or in no orbital, as between the atoms. Most metals' empty p shells aren't projected on, so their neighbours' counts and shares take in part of that weight.", "The d shell of La is wide enough to take in part of the neighbours' states, so its weight in the filled states and at the Fermi level can be too high.", "The f shell of La is empty in the free atom, so its count is mixed in from other states, and its weight in the filled states and at the Fermi level depends much on the projection.", "These states are calculated without spin–orbit coupling, which would split Hf 5d."], "values": {"filled_shells": {"La 5d": {"electrons_per_atom": 2.5, "centre_eV": -1.85, "lower_mark_eV": -4.2, "upper_mark_eV": -0.2}, "La 4f": {"electrons_per_atom": 0.2, "centre_eV": -1.28, "lower_mark_eV": -2.9, "upper_mark_eV": -0.2}, "Hf 5d": {"electrons_per_atom": 3.1, "centre_eV": -2.6, "lower_mark_eV": -4.2, "upper_mark_eV": -0.4}, "Ni 3d": {"electrons_per_atom": 8.8, "centre_eV": -2.0, "lower_mark_eV": -3.0, "upper_mark_eV": -1.1}}, "states_at_the_fermi_level_per_eV_per_atom": 0.83, "mean_states_per_eV_per_atom_in_ranges_from_the_fermi_level": {"−1.5 to 0 eV": 1.02, "−0.3 to 0 eV": 0.95, "0 to 0.3 eV": 0.68, "0 to 1.5 eV": 0.82}, "shares_at_the_fermi_level_percent": {"La 5d": 30, "Ni 3d": 26, "Hf 5d": 22, "La 4f": 4, "the rest": 19}, "states_at_the_fermi_level_per_eV_per_atom_of_its_element": {"La 5d": 0.98, "La 4f": 0.13, "Hf 5d": 0.72, "Ni 3d": 0.43}}, "structure": {"cell": {"a": 3.236, "c": 7.113}, "sites": [["La", "1a", 0, 0, 0], ["Hf", "1b", 0, 0, 0.5], ["Ni", "2h", 0.5, 0.5, 0.31]], "relaxed_in": "r²SCAN", "starting_structure": "a calculated one from the Alexandria database"}, "ground_state": {"method": "r²SCAN", "program": "our DFT code", "energy_above_hull_meV_per_atom": 85, "magnetic_order": "none"}, "notes_on_the_results": {"notes": ["Within 1.5 eV of the Fermi level the density of states, per eV and atom and averaged over about 0.1 eV, is highest (3.26) at the lower end of that range. Within 1.5 eV of the Fermi level it is lowest (0.49) at the upper end of that range."]}, "run_times": {"this_property": ["Our DFT code, r²SCAN single point with density of states (4 atoms, 605 k-points, 3,600-point k-mesh for the density of states): 16 s on 4 vCPUs (AMD EPYC)."]}}